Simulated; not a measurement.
{"fragment": "N", "formula": "N", "covered_by": "Si*, 14 in the cell, or 14.4 a nm²", "face": "CsCl-type RuSi(110)", "about": "Part of a network of reactions for the thermal atomic layer deposition of RuSi on itself. The slab was cut from the crystal at rev-vdW-DF2's lattice (a = 2.931 Å), and is 6.3 Å thick, with its lowest 50% of atoms held and Ru and Si outermost. In rev-vdW-DF2 it had the lowest surface energy of 8 endings of 5 low-index faces that aren't polar, each in its smallest cell, at chemical potentials midway between those of the film's equilibria with its two neighbouring solids. In rev-vdW-DF2's tests of this slab with Cl, CO and an adatom, a finer k-mesh than the energies' moved an energy of adsorption by up to 0.03 eV (1.5%), a wider cell (where the site was the same) by 0.02 eV (1.1%), and more held layers by 0.04 eV (2.2%), where the percentages are of those energies' mean size. The film is taken to be this form of the crystal, though it may grow in another, or be amorphous.", "method": "Plane-wave PAW DFT in our DFT code. rev-vdW-DF2 made the structures and vibrations, from starts that learned potentials proposed, and r²SCAN+rVV10, optB88-vdW and RPBE are single points on those structures. optB88-vdW is close kin to rev-vdW-DF2, so their agreement shows little. RPBE has no dispersion, so it binds large fragments too weakly, to the slab and to each other. A star marks what is adsorbed. Energies are electronic, with no zero-point energy unless they say so. PET-MAD ran with D3 dispersion. The slab is Ru32Si32, with its lowest 32 atoms held, in a cell of 0.97 nm² by 22.5 Å, with a dipole correction. Its k-mesh is 2×2 shifted for structures and 3×3 for energies, which are extrapolated from a Gaussian smearing of 0.2 eV. Each energy had a search for lower electronic states. rev-vdW-DF2's also tested for a magnet, and the other methods have spin only where it found one. In a bond or a structure the slab's atoms are marked (s) and the layer's (l), and z is from the slab's highest atom under the layer alone. Atoms count as bonded within 1.22 times the sum of their covalent radii plus 0.1 Å, and hollows of different stacking aren't told apart. Wavenumbers are with the slab held still, so by the reduced mass the stretch of a bond to one of its atoms is too low, by up to about half where that atom is much the lighter. The layer is held still too, so the stretch of a heavy atom's bond to one of its light atoms can be several times too low. The layer serves as the surface. Its atoms stay near their places in the lowest arrangement found in which all touch the slab, and none of the slab's moves by over about 1.8 Å. Each energy is taken against that layer alone. Whatever the equation names is added to the whole layer. Whether such a layer would form, or last at a process's temperature, isn't tested here.", "the_layer_alone_in_rev-vdW-DF2": {"copies_by_their_bonds": {"Si to 1 Ru and 1 Si": 10, "Si to 2 Ru and 1 Si": 4}, "contacts_of_bonding_length_between_copies": {"Si–Si": 22}}, "known_errors": ["Against 9 binding energies of H, O and small molecules on Ru, Rh and Ir, derived from measurements, the mean absolute error was 0.33 eV (29% of the mean size) in rev-vdW-DF2, 0.49 (43%) in r²SCAN+rVV10, 0.33 (29%) in optB88-vdW and 0.29 (25%) in RPBE. In rev-vdW-DF2, all of them were too strong. RPBE's error is mostly that of NH₃ and two alkanes, which it binds too weakly or not at all. In rev-vdW-DF2, 7 differences between them of over 0.2 eV (0.61 on average) were 25% off, and 100% had the right sign. So rev-vdW-DF2 missed our pass mark (0.2 eV and 25%, with differences under 50% off and 85% right in sign). Trends between faces are barely tested. No measured case had a halogen, a precursor or a large ligand, or was on Mo or a compound.", "That check is of clean faces. Among spectators only two values were checked, water's binding among O on Ru and CO's barrier to burning among O on Rh (with 0.44 of a layer, against the measured 0.5), and the mean absolute error was 0.18 eV (20% of the mean size) in rev-vdW-DF2, 0.33 (37%) in r²SCAN+rVV10, 0.18 (21%) in optB88-vdW and 0.27 (30%) in RPBE. These are too few for a pass.", "A lower arrangement may exist. A fragment that is no step's reactant has seldom had such a start.", "Of 161 random states and tops on covered faces, a search twice as long from another seed found one lower by over 0.1 eV for 29 (18%), by 1.12 eV at most, and only a higher one for 25. It found one for 1 of the 2 that had none.", "In 14 random cases with no spin in the narrower cells, VASP's r²SCAN+rVV10 gave the saddles' heights over their two ends within 0.008 eV of this program's on average (1.0% of their mean size), and 0.04 eV at worst."], "search": "The learned potential PET-MAD relaxed 32 starts. Another learned potential relaxed the lowest again, with more starts. DFT relaxed 3 of the proposed structures.", "reaction": "NH3(g) → N* + 1.5 H2(g)", "its_energy_eV": {"covered": {"rev-vdW-DF2": -0.32, "r²SCAN+rVV10": -0.13, "optB88-vdW": -0.59, "RPBE": 0.12, "range": "0.71 eV, 245% of their mean size (0.46 eV without RPBE)", "signs": "differ, but only by RPBE's"}, "clean": {"rev-vdW-DF2": 0.73, "r²SCAN+rVV10": 0.83, "optB88-vdW": 0.68, "RPBE": 1.24}}, "rise_from_the_clean_face_eV": {"rev-vdW-DF2": -1.05, "r²SCAN+rVV10": -0.96, "optB88-vdW": -1.27, "RPBE": -1.12, "range": "0.31 eV, 28% of their mean size (0.31 eV without RPBE)", "signs": "agree"}, "in_rev-vdW-DF2": {"bonded": "N to 3 Si", "bonded_on_the_clean_face": "N to 2 Ru and 1 Si", "bonds_to_the_slab_Å": {"N1–Si(l)": [1.78, 1.81, 1.82]}, "bader_charge_e": -2.23, "work_function_eV": {"the_layer_alone": 4.31, "with_it": 4.39}, "wavenumbers_cm-1": "388 558 664", "structure_Å": "N1 0.00 0.00 2.75; Si(l) 0.10 1.75 2.29; Si(l) 1.37 -0.96 2.17; Si(l) -1.56 -0.77 2.23"}, "doubts": ["Some of these results are doubtful; see the notes after them."], "notes_on_the_results": {"doubts": ["N* moves distant atoms of the slab or the layer by up to 0.83 Å, so its energy may include a change of the face itself."]}, "run_times": ["a search for a fragment's layers with the learned potential PET-MAD (84 atoms): 1,604 s on 16 vCPUs (AMD EPYC).", "anneals by molecular dynamics, and relaxations with a learned potential, and not DFT (78 atoms): 102 s on one shared H100.", "relaxations with a learned potential, and not DFT, 2 runs (78 to 79 atoms): 2 to 5 s each on one shared H100.", "rev-vdW-DF2 relaxation of a slab in our DFT code, 8 runs (78 to 79 atoms): 39 to 161 s each on 16 vCPUs (AMD EPYC, Intel Xeon).", "rev-vdW-DF2 single point on a slab in our DFT code, with a search for lower electronic states, 3 runs (78 to 79 atoms): 16 to 235 s each on 16 vCPUs (AMD EPYC).", "a search for a fragment's poses with the learned potential PET-MAD (79 atoms): 61 s on 16 vCPUs (Intel Xeon).", "r²SCAN+rVV10 single point on a slab in our DFT code, with a search for lower electronic states, 2 runs (78 to 79 atoms): 121 to 140 s each on 16 vCPUs (AMD EPYC, Intel Xeon).", "optB88-vdW single point on a slab in our DFT code, with a search for lower electronic states, 2 runs (78 to 79 atoms): 36 to 75 s each on 16 vCPUs (AMD EPYC, Intel Xeon).", "RPBE single point on a slab in our DFT code, with a search for lower electronic states, 2 runs (78 to 79 atoms): 21 to 33 s each on 16 vCPUs (AMD EPYC).", "rev-vdW-DF2 force constants of an adsorbate by finite differences in our DFT code (79 atoms): 77 s on 16 vCPUs (AMD EPYC)."]}